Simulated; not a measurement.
{"formula": "CuO", "space_group": "P4_2/mmc", "property": "magnetic ground state among collinear orders", "method": {"name": "r²SCAN", "program": "dft", "known_error": "On insulators without a U in our tests, it told rightly whether a magnet has a net moment or is an antiferromagnet in 124 of 135, missed measured ordered moments by 0.4 μB on average, and gave an order to 9 of 22 that really have none."}, "notes": ["The moments are spins alone, and a site's is that within a sphere whose radius is about 0.4 of its atom's shortest bond.", "A real form can lie above another if it is made at high pressure or temperature. DFT can also misrank two forms, as r²SCAN puts rutile above anatase, and hcp Co above bcc.", "r²SCAN binds monovalent Cu in oxides too weakly against divalent Cu and the metal, by about 0.1 eV for each Cu atom in our test against measurement. So it makes Cu₂O unstable against CuO and Cu, though the real one is stable."], "caution": "Some of these results are doubtful; see the notes after them.", "values": {"magnetic_order": "antiferromagnetic", "kind_of_order_is_decided_in_this_method": true, "net_moment_μB_per_formula_unit": 0.0, "site_moments_μB": {"Cu": [0.58, -0.58]}, "list_of_orders": [{"order": "the ground state's order (spins opposed in all of the other Cu–Cu pairs at 2.89 Å, all of the bridged Cu–Cu pairs at 2.89 Å, half of the Cu–Cu pairs at 3.29 Å and all at 5.16 Å)", "energy_meV_per_magnetic_atom": -39}, {"order": "spins opposed in none of the other Cu–Cu pairs at 2.89 Å, all of the bridged Cu–Cu pairs at 2.89 Å, half of the Cu–Cu pairs at 3.29 Å and all at 5.16 Å", "energy_meV_per_magnetic_atom": -37}, {"order": "spins opposed in none of the other Cu–Cu pairs at 2.89 Å, none of the bridged Cu–Cu pairs at 2.89 Å, half of the Cu–Cu pairs at 3.29 Å and all at 5.16 Å", "energy_meV_per_magnetic_atom": -31}, {"order": "parallel spins", "energy_meV_per_magnetic_atom": 0}]}, "structure": {"cell": {"a": 2.894, "c": 5.141}, "sites": [["Cu", "2c", 0, 0.5, 0], ["O", "2e", 0, 0, 0.25]], "relaxed_in": "r²SCAN", "starting_structure": "a measured one from the Crystallography Open Database"}, "ground_state": {"method": "r²SCAN", "program": "dft", "energy_above_hull_meV_per_atom": 9}, "notes_on_the_results": {"notes": ["By their coarse meshes of k-points, the list's energies can be several meV off.", "Its volume ends 6% larger than in the measured structure from which it began, which is beyond the usual error.", "The crystal's relaxation began in space group C2/c with 4 atoms in the primitive cell, and ended within 0.03 Å of the higher symmetry of space group P4_2/mmc.", "The crystal lies 9 meV per atom above another structure of this formula, one from the Materials Project in space group C2/c. That structure was calculated in its measured magnetic order, which our search of orders doesn't reach.", "Spins are opposed in all of the Cu–Cu pairs at 2.89 Å and in half at 3.29 Å. The spins form (111) layers 1.0 Å apart, two up and two down.", "This is the lowest state found from 15 collinear starts. The list's distances and energies, per Cu, are from rougher runs with fewer k-points, on the structure relaxed from parallel spins. With the two compared states relaxed and with the full k-points, this state lies 39 meV per Cu below parallel spins. The list leaves out further states, from −28 up. In the list, the state at 0 is a metal.", "Without a U, the gap in r²SCAN of a compound with moments on an open d shell can be several times too narrow."]}}